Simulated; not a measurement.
{"material": "amorphous Hf₀.₉B₀.₁O₁.₉₅ on Si", "family": "amorphous insulators on silicon, germanium and other cubic channels", "design": {"channel": "Si", "host": "Hf", "guest": "B", "share": 0.1, "nitrogen": 0}, "what": "one periodic stack of amorphous Hf₀.₉B₀.₁O₁.₉₅ and Si(001), with two interfaces", "formula": "Hf34B4O90Si88", "method": "A stack is periodic, with two abrupt interfaces on Si(001), and has no native oxide, interlayer, hydrogen or fixed charge. The insulator has just enough extra anions to take the electrons of the faces' cut bonds. The insulator was melted and quenched between the faces by the learned potential PET-MAD, with every mass set to 25 u, under restraints that keep the channel whole, its back bonds free of anions, the anions apart and the film unpolarised. Then r²SCAN relaxed it for up to about eight steps at one k-point, with the channel's inner planes held, and lined up the two sides by the potentials at their atoms. The insulator's edges are medians over 6 cells of the glass alone, which PET-MAD quenched and r²SCAN relaxed. They are from PBE0 with 1/ε∞ of exact exchange, in one snapshot of PET-MAD's zero-point and 300 K vibrations. The channel's edges are HSE06's at r²SCAN's lattice, with the valence edge raised as spin–orbit coupling raises r²SCAN's. The code is our DFT code, but for the channel's lattice and spin–orbit shift and the glass's ε∞, which are VASP's.", "check_against_measurements": {"summary": "This method failed its check, against internal photoemission from one group on 12 channels and photoemission from seven groups on silicon. Between channels, a change in the insulator's conduction edge over the channel's valence edge was 0.68 eV off (root mean square), where 0.5 was allowed and predicting no change gives 0.70. A change of insulator was 0.69 eV off for electrons, against 0.64, and 0.87 for holes, against 0.92. Without silica, both were about twice as far off as predicting no change. Against internal photoemission, the conduction edges of insulators other than silica lay 0.5 eV too low on silicon, on average, and 0.5 eV too high on germanium. Barriers for holes were 0.7 eV too high on average, and Al₂O₃'s and HfO₂'s on silicon 0.9 to 2.3 eV too high. Nine of the alloy channels weren't compared, SiGe among them. The channel's gap, which the barrier for electrons subtracts, is unchecked, as are the density, the permittivity and the bonds.", "properties": {}}, "caveats": ["The potential feels no long-range field, and it sets where the ions near the interface end up, and so the interface's dipole. Melting eight pairs again in r²SCAN moved their mean barriers by up to 0.7 eV, and the standard errors leave that out.", "A stack has a gap if r²SCAN gives it over 0.3 eV at its one k-point. The others are averaged in, and the mean is unsound if they are the majority.", "By our own rule, a cell is partly crystallised if its cations' strongest Bragg peak is over half a perfect crystal's. Glassy ones have 0.15 to 0.4 of it, and some lie between.", "The hybrid's gaps of these glasses can miss those of real films by about 2 eV either way. Silica's is 9.9 eV against a measured 8.9 (Afanas'ev and Stesmans, 2000)."], "against_photoemission": "This very pair wasn't compared. In the check's HfO₂ on Si, the insulator's conduction edge over the channel's valence edge is 0.65 eV below the median of 3 series of measurements (whose values span 0.1 eV), and the barrier for holes is 1.12 eV above the median of 6 series of measurements (whose values span 0.6 eV). In the check's Hf₀.₉Si₀.₁O₂ on Si, the insulator's conduction edge over the channel's valence edge is 0.25 eV below one group's measured value, and the barrier for holes is 0.63 eV above one group's measured value. This design may miss by another amount.", "this_stack": {"electron_barrier_ev": 1.355, "hole_barrier_ev": 3.797, "r2scan_gap_at_one_k_point_ev": 1.101}, "mean_of_all_stacks": {"electron_barrier_ev": 1.274, "hole_barrier_ev": 3.879, "percent_with_a_gap": 100.0}, "partly_crystallised": false, "strongest_bragg_peak_of_the_cations": 0.231, "mean_atom_of_the_channel_faces": {"bonds_to_insulator_anions": 2.0, "bonds_to_insulator_cations": 0.0, "bonds_along_the_face": 0.0, "share_with_under_four_bonds": 0.0}, "largest_force_left_ev_angstrom": 0.085, "quench_ps": 13.8, "structure_from_learned_potential": {"lattice_angstrom": [[10.88, 0.0, 0.0], [0.0, 10.88, 0.0], [0.0, 0.0, 30.615]], "sites_fractional": [["Si", 0.0269, 0.026, 0.4413], ["Si", 0.2269, 0.2335, 0.4403], ["Si", 0.9598, 0.4916, 0.4539], ["Si", 0.2557, 0.7781, 0.4408], ["Si", 0.4644, 0.9796, 0.4477], ["Si", 0.7677, 0.2696, 0.4487], ["Si", 0.5228, 0.5248, 0.4475], ["Si", 0.727, 0.7318, 0.441], ["Si", 0.1143, 0.3871, 0.4051], ["Si", 0.3721, 0.1242, 0.3991], ["Si", 0.1254, 0.8845, 0.3941], ["Si", 0.3724, 0.6266, 0.4031], ["Si", 0.6244, 0.3759, 0.4031], ["Si", 0.8726, 0.1297, 0.402], ["Si", 0.6158, 0.8798, 0.4022], ["Si", 0.8702, 0.6233, 0.3992], ["Si", 0.9989, 0.2549, 0.3572], ["Si", 0.2535, 0.0041, 0.3523], ["Si", 0.9986, 0.7488, 0.3553], ["Si", 0.2474, 0.5012, 0.3582], ["Si", 0.5014, 0.2511, 0.357], ["Si", 0.748, 0.001, 0.3577], ["Si", 0.4975, 0.7496, 0.3564], ["Si", 0.7479, 0.4959, 0.3554], ["Si", 0.125, 0.125, 0.3109], ["Si", 0.375, 0.375, 0.3109], ["Si", 0.125, 0.625, 0.3109], ["Si", 0.375, 0.875, 0.3109], ["Si", 0.625, 0.125, 0.3109], ["Si", 0.875, 0.375, 0.3109], ["Si", 0.625, 0.625, 0.3109], ["Si", 0.875, 0.875, 0.3109], ["Si", 0.0, 0.0, 0.2665], ["Si", 0.25, 0.25, 0.2665], ["Si", 0.0, 0.5, 0.2665], ["Si", 0.25, 0.75, 0.2665], ["Si", 0.5, 0.0, 0.2665], ["Si", 0.75, 0.25, 0.2665], ["Si", 0.5, 0.5, 0.2665], ["Si", 0.75, 0.75, 0.2665], ["Si", 0.125, 0.375, 0.2221], ["Si", 0.375, 0.125, 0.2221], ["Si", 0.125, 0.875, 0.2221], ["Si", 0.375, 0.625, 0.2221], ["Si", 0.625, 0.375, 0.2221], ["Si", 0.875, 0.125, 0.2221], ["Si", 0.625, 0.875, 0.2221], ["Si", 0.875, 0.625, 0.2221], ["Si", 0.0, 0.25, 0.1777], ["Si", 0.25, 0.0, 0.1777], ["Si", 0.0, 0.75, 0.1777], ["Si", 0.25, 0.5, 0.1777], ["Si", 0.5, 0.25, 0.1777], ["Si", 0.75, 0.0, 0.1777], ["Si", 0.5, 0.75, 0.1777], ["Si", 0.75, 0.5, 0.1777], ["Si", 0.125, 0.125, 0.1333], ["Si", 0.375, 0.375, 0.1333], ["Si", 0.125, 0.625, 0.1333], ["Si", 0.375, 0.875, 0.1333], ["Si", 0.625, 0.125, 0.1333], ["Si", 0.875, 0.375, 0.1333], ["Si", 0.625, 0.625, 0.1333], ["Si", 0.875, 0.875, 0.1333], ["Si", 0.0056, 0.9944, 0.0865], ["Si", 0.2508, 0.2461, 0.0882], ["Si", 0.0044, 0.498, 0.0894], ["Si", 0.2541, 0.7411, 0.0887], ["Si", 0.5061, 0.9966, 0.088], ["Si", 0.7588, 0.2364, 0.0884], ["Si", 0.5011, 0.5002, 0.0874], ["Si", 0.7504, 0.7466, 0.0878], ["Si", 0.1235, 0.3714, 0.0439], ["Si", 0.3734, 0.1133, 0.0445], ["Si", 0.1275, 0.8558, 0.0437], ["Si", 0.3723, 0.6211, 0.0395], ["Si", 0.6311, 0.3643, 0.0484], ["Si", 0.8823, 0.1142, 0.0386], ["Si", 0.6315, 0.874, 0.041], ["Si", 0.8776, 0.6169, 0.0453], ["Si", 0.9851, 0.2692, 0.9971], ["Si", 0.2615, 0.9704, 0.0006], ["Si", 0.9908, 0.7412, 0.9969], ["Si", 0.2659, 0.4663, 0.9964], ["Si", 0.4902, 0.257, 0.0055], ["Si", 0.7878, 0.9572, 0.9926], ["Si", 0.4794, 0.7743, 0.9996], ["Si", 0.7734, 0.4666, 0.0048], ["O", 0.5242, 0.9819, 0.7943], ["Hf", 0.9069, 0.5666, 0.5698], ["O", 0.1774, 0.284, 0.7405], ["O", 0.3222, 0.7648, 0.8414], ["O", 0.4301, 0.456, 0.5976], ["O", 0.1783, 0.022, 0.9623], ["O", 0.2885, 0.1885, 0.9011], ["Hf", 0.4722, 0.3003, 0.7452], ["Hf", 0.1367, 0.1355, 0.7849], ["O", 0.2404, 0.4564, 0.9427], ["Hf", 0.251, 0.186, 0.6871], ["O", 0.5005, 0.9533, 0.8766], ["Hf", 0.0736, 0.8852, 0.7322], ["O", 0.511, 0.0384, 0.4932], ["Hf", 0.161, 0.5958, 0.7894], ["O", 0.8721, 0.3911, 0.576], ["O", 0.5289, 0.7286, 0.9519], ["O", 0.1284, 0.2962, 0.6526], ["Hf", 0.5749, 0.6014, 0.6085], ["Hf", 0.7227, 0.093, 0.658], ["Hf", 0.3828, 0.8163, 0.9061], ["O", 0.0369, 0.9686, 0.7902], ["O", 0.3619, 0.3446, 0.6709], ["Hf", 0.1119, 0.1111, 0.9085], ["O", 0.1488, 0.8, 0.6777], ["Hf", 0.1337, 0.5893, 0.9038], ["O", 0.1588, 0.7371, 0.4785], ["O", 0.4032, 0.1311, 0.7229], ["O", 0.5203, 0.7098, 0.8735], ["O", 0.4677, 0.4123, 0.8087], ["O", 0.0034, 0.475, 0.7941], ["O", 0.7175, 0.2085, 0.4938], ["B", 0.8508, 0.1851, 0.8571], ["O", 0.5428, 0.0041, 0.6609], ["O", 0.3419, 0.5954, 0.7681], ["O", 0.4736, 0.4835, 0.8955], ["Hf", 0.9864, 0.7772, 0.4971], ["O", 0.3832, 0.1347, 0.6343], ["Hf", 0.6149, 0.5869, 0.9129], ["O", 0.6049, 0.2619, 0.6855], ["O", 0.6474, 0.1697, 0.6042], ["O", 0.606, 0.232, 0.7768], ["O", 0.26, 0.9572, 0.8851], ["O", 0.2316, 0.6187, 0.6411], ["O", 0.7006, 0.9608, 0.5546], ["O", 0.0987, 0.5434, 0.7228], ["O", 0.3671, 0.9181, 0.6258], ["O", 0.5212, 0.2318, 0.9541], ["Hf", 0.3789, 0.076, 0.8509], ["Hf", 0.5201, 0.656, 0.7303], ["Hf", 0.5117, 0.2943, 0.6246], ["O", 0.8668, 0.2017, 0.657], ["O", 0.889, 0.6789, 0.6351], ["O", 0.9478, 0.7661, 0.5593], ["Hf", 0.051, 0.6382, 0.6679], ["O", 0.626, 0.6309, 0.4577], ["B", 0.4319, 0.0184, 0.6387], ["O", 0.9914, 0.9546, 0.4859], ["O", 0.4453, 0.6958, 0.5687], ["O", 0.2781, 0.5645, 0.5361], ["O", 0.8058, 0.3564, 0.7478], ["O", 0.8922, 0.85, 0.9836], ["O", 0.74, 0.558, 0.8678], ["O", 0.3607, 0.8742, 0.4596], ["O", 0.0573, 0.2315, 0.9537], ["Hf", 0.5868, 0.8415, 0.8306], ["O", 0.6989, 0.5243, 0.9642], ["O", 0.9089, 0.4407, 0.6802], ["Hf", 0.3291, 0.7718, 0.6608], ["O", 0.8663, 0.3772, 0.4631], ["O", 0.1102, 0.1755, 0.8452], ["O", 0.7324, 0.6323, 0.5677], ["O", 0.2246, 0.3438, 0.5729], ["B", 0.3599, 0.634, 0.5507], ["O", 0.8307, 0.2962, 0.8384], ["Hf", 0.3943, 0.3268, 0.921], ["O", 0.808, 0.7777, 0.4821], ["Hf", 0.4144, 0.589, 0.8312], ["O", 0.6351, 0.822, 0.725], ["O", 0.2655, 0.0054, 0.804], ["O", 0.3654, 0.2265, 0.8024], ["O", 0.0782, 0.6893, 0.8472], ["O", 0.9974, 0.4649, 0.8936], ["O", 0.3824, 0.3645, 0.9922], ["Hf", 0.6183, 0.1198, 0.5366], ["O", 0.2693, 0.6951, 0.9253], ["O", 0.7537, 0.8446, 0.8515], ["O", 0.9352, 0.7744, 0.7142], ["O", 0.9661, 0.1995, 0.7618], ["O", 0.4831, 0.2505, 0.865], ["O", 0.1261, 0.1307, 0.4558], ["Hf", 0.5212, 0.9744, 0.73], ["O", 0.1576, 0.7728, 0.7722], ["Hf", 0.7092, 0.4256, 0.696], ["Hf", 0.7778, 0.1787, 0.7718], ["O", 0.4819, 0.472, 0.4942], ["O", 0.8072, 0.9305, 0.642], ["O", 0.3772, 0.8811, 0.9788], ["O", 0.7151, 0.0589, 0.7254], ["O", 0.4026, 0.8267, 0.7179], ["O", 0.5545, 0.6861, 0.7939], ["O", 0.0506, 0.5096, 0.6147], ["O", 0.4685, 0.6452, 0.6637], ["Hf", 0.3644, 0.3738, 0.5318], ["O", 0.2941, 0.2872, 0.4827], ["O", 0.4854, 0.2495, 0.556], ["O", 0.2438, 0.5218, 0.8453], ["O", 0.151, 0.0469, 0.7125], ["O", 0.8003, 0.0873, 0.8326], ["O", 0.7528, 0.9872, 0.9422], ["Hf", 0.8445, 0.9661, 0.8864], ["O", 0.9666, 0.5675, 0.5023], ["O", 0.024, 0.9391, 0.8842], ["O", 0.0377, 0.6671, 0.9546], ["O", 0.8742, 0.3678, 0.9865], ["O", 0.904, 0.1507, 0.8948], ["O", 0.6459, 0.4419, 0.6319], ["B", 0.4411, 0.3022, 0.8273], ["Hf", 0.9578, 0.3352, 0.6287], ["Hf", 0.8863, 0.4688, 0.8476], ["O", 0.5456, 0.4653, 0.7279], ["Hf", 0.7764, 0.8252, 0.5847], ["O", 0.7037, 0.6096, 0.7034], ["Hf", 0.9998, 0.3762, 0.7379], ["Hf", 0.2474, 0.4366, 0.6257], ["O", 0.6516, 0.7618, 0.6288], ["Hf", 0.7719, 0.773, 0.6831], ["Hf", 0.1538, 0.8672, 0.836]]}, "structure_after_r2scan": {"lattice_angstrom": [[10.88, 0.0, 0.0], [0.0, 10.88, 0.0], [0.0, 0.0, 30.615]], "sites_fractional": [["Si", 0.0277, 0.0308, 0.4415], ["Si", 0.2264, 0.2374, 0.4398], ["Si", 0.9581, 0.4953, 0.453], ["Si", 0.2557, 0.7823, 0.4402], ["Si", 0.4631, 0.9825, 0.4473], ["Si", 0.7677, 0.2737, 0.4481], ["Si", 0.5251, 0.5289, 0.4458], ["Si", 0.7261, 0.7354, 0.4389], ["Si", 0.1136, 0.3904, 0.4051], ["Si", 0.3714, 0.1275, 0.3994], ["Si", 0.125, 0.8883, 0.3942], ["Si", 0.3716, 0.6293, 0.4032], ["Si", 0.6244, 0.3778, 0.4027], ["Si", 0.8723, 0.1319, 0.4025], ["Si", 0.6144, 0.884, 0.4019], ["Si", 0.8699, 0.6261, 0.3984], ["Si", 0.9992, 0.2557, 0.3572], ["Si", 0.2547, 0.0058, 0.3521], ["Si", 0.0001, 0.7506, 0.3551], ["Si", 0.2481, 0.5023, 0.3579], ["Si", 0.502, 0.2515, 0.3566], ["Si", 0.7488, 0.0024, 0.3574], ["Si", 0.4978, 0.7511, 0.3563], ["Si", 0.7486, 0.4961, 0.3549], ["Si", 0.125, 0.125, 0.3109], ["Si", 0.375, 0.375, 0.3109], ["Si", 0.125, 0.625, 0.3109], ["Si", 0.375, 0.875, 0.3109], ["Si", 0.625, 0.125, 0.3109], ["Si", 0.875, 0.375, 0.3109], ["Si", 0.625, 0.625, 0.3109], ["Si", 0.875, 0.875, 0.3109], ["Si", 0.0, 0.0, 0.2665], ["Si", 0.25, 0.25, 0.2665], ["Si", 0.0, 0.5, 0.2665], ["Si", 0.25, 0.75, 0.2665], ["Si", 0.5, 0.0, 0.2665], ["Si", 0.75, 0.25, 0.2665], ["Si", 0.5, 0.5, 0.2665], ["Si", 0.75, 0.75, 0.2665], ["Si", 0.125, 0.375, 0.2221], ["Si", 0.375, 0.125, 0.2221], ["Si", 0.125, 0.875, 0.2221], ["Si", 0.375, 0.625, 0.2221], ["Si", 0.625, 0.375, 0.2221], ["Si", 0.875, 0.125, 0.2221], ["Si", 0.625, 0.875, 0.2221], ["Si", 0.875, 0.625, 0.2221], ["Si", 0.0, 0.25, 0.1777], ["Si", 0.25, 0.0, 0.1777], ["Si", 0.0, 0.75, 0.1777], ["Si", 0.25, 0.5, 0.1777], ["Si", 0.5, 0.25, 0.1777], ["Si", 0.75, 0.0, 0.1777], ["Si", 0.5, 0.75, 0.1777], ["Si", 0.75, 0.5, 0.1777], ["Si", 0.125, 0.125, 0.1333], ["Si", 0.375, 0.375, 0.1333], ["Si", 0.125, 0.625, 0.1333], ["Si", 0.375, 0.875, 0.1333], ["Si", 0.625, 0.125, 0.1333], ["Si", 0.875, 0.375, 0.1333], ["Si", 0.625, 0.625, 0.1333], ["Si", 0.875, 0.875, 0.1333], ["Si", 0.0045, 0.9961, 0.087], ["Si", 0.2507, 0.2479, 0.0883], ["Si", 0.0032, 0.4995, 0.0897], ["Si", 0.2531, 0.743, 0.089], ["Si", 0.5051, 0.9987, 0.0883], ["Si", 0.7578, 0.2377, 0.0886], ["Si", 0.5008, 0.5007, 0.0877], ["Si", 0.7505, 0.7475, 0.088], ["Si", 0.1237, 0.3746, 0.0443], ["Si", 0.3744, 0.1178, 0.0443], ["Si", 0.1277, 0.8601, 0.0444], ["Si", 0.3737, 0.6247, 0.04], ["Si", 0.6315, 0.3669, 0.0484], ["Si", 0.8826, 0.1175, 0.0388], ["Si", 0.6328, 0.878, 0.0416], ["Si", 0.8773, 0.6189, 0.0452], ["Si", 0.9847, 0.274, 0.9981], ["Si", 0.2611, 0.9758, 0.0018], ["Si", 0.9918, 0.746, 0.9986], ["Si", 0.2669, 0.4708, 0.9976], ["Si", 0.4909, 0.2618, 0.0053], ["Si", 0.7889, 0.9616, 0.9936], ["Si", 0.4802, 0.7799, 0.0009], ["Si", 0.7726, 0.4693, 0.0049], ["O", 0.5232, 0.9933, 0.7941], ["Hf", 0.9058, 0.5762, 0.5681], ["O", 0.1741, 0.2963, 0.7391], ["O", 0.3251, 0.7772, 0.8413], ["O", 0.4281, 0.4683, 0.5972], ["O", 0.1808, 0.0256, 0.9623], ["O", 0.2914, 0.1979, 0.9023], ["Hf", 0.4676, 0.3134, 0.7438], ["Hf", 0.1366, 0.1484, 0.7854], ["O", 0.2423, 0.4662, 0.9435], ["Hf", 0.2465, 0.1969, 0.6862], ["O", 0.5008, 0.9655, 0.8764], ["Hf", 0.0706, 0.8973, 0.733], ["O", 0.5105, 0.0428, 0.493], ["Hf", 0.1626, 0.6079, 0.7896], ["O", 0.8681, 0.4025, 0.5766], ["O", 0.5312, 0.739, 0.9525], ["O", 0.1275, 0.3042, 0.6497], ["Hf", 0.5737, 0.6136, 0.6083], ["Hf", 0.7199, 0.1059, 0.6581], ["Hf", 0.3865, 0.8297, 0.9075], ["O", 0.0376, 0.9819, 0.7908], ["O", 0.3597, 0.3554, 0.6704], ["Hf", 0.1163, 0.1203, 0.9095], ["O", 0.1484, 0.8099, 0.6797], ["Hf", 0.136, 0.5994, 0.9049], ["O", 0.1577, 0.7419, 0.4779], ["O", 0.3985, 0.1426, 0.7225], ["O", 0.5229, 0.7237, 0.874], ["O", 0.4638, 0.4247, 0.8078], ["O", 0.0024, 0.4883, 0.7945], ["O", 0.7163, 0.2135, 0.4937], ["B", 0.8458, 0.2024, 0.8578], ["O", 0.5397, 0.0168, 0.6612], ["O", 0.3422, 0.6088, 0.7683], ["O", 0.4775, 0.4953, 0.895], ["Hf", 0.9855, 0.7839, 0.4956], ["O", 0.3808, 0.1464, 0.6336], ["Hf", 0.6167, 0.6, 0.9141], ["O", 0.6013, 0.2739, 0.685], ["O", 0.6443, 0.1793, 0.6042], ["O", 0.6016, 0.2447, 0.7753], ["O", 0.2614, 0.9686, 0.8852], ["O", 0.2285, 0.6316, 0.6405], ["O", 0.7024, 0.9711, 0.5553], ["O", 0.0978, 0.5552, 0.7228], ["O", 0.3643, 0.9296, 0.6261], ["O", 0.5228, 0.2404, 0.9535], ["Hf", 0.3792, 0.0874, 0.8507], ["Hf", 0.5187, 0.6683, 0.7306], ["Hf", 0.5096, 0.3055, 0.6236], ["O", 0.8599, 0.2203, 0.6582], ["O", 0.8876, 0.6947, 0.6357], ["O", 0.946, 0.7739, 0.5582], ["Hf", 0.0478, 0.6506, 0.6681], ["O", 0.6271, 0.635, 0.4574], ["B", 0.4296, 0.0305, 0.6385], ["O", 0.9912, 0.9611, 0.4865], ["O", 0.4521, 0.7081, 0.5664], ["O", 0.2894, 0.5788, 0.5304], ["O", 0.8029, 0.3675, 0.7471], ["O", 0.8915, 0.8527, 0.9847], ["O", 0.7465, 0.5793, 0.87], ["O", 0.3611, 0.8763, 0.4604], ["O", 0.0584, 0.2366, 0.9547], ["Hf", 0.5876, 0.8533, 0.8303], ["O", 0.6962, 0.5271, 0.9643], ["O", 0.9082, 0.4557, 0.6804], ["Hf", 0.3267, 0.7835, 0.6611], ["O", 0.8656, 0.3809, 0.4636], ["O", 0.1147, 0.1862, 0.8457], ["O", 0.7312, 0.6425, 0.5685], ["O", 0.2203, 0.3671, 0.5706], ["B", 0.3696, 0.648, 0.546], ["O", 0.8273, 0.3149, 0.84], ["Hf", 0.3969, 0.338, 0.921], ["O", 0.8091, 0.7829, 0.4796], ["Hf", 0.4155, 0.6022, 0.8324], ["O", 0.6325, 0.8347, 0.7254], ["O", 0.2659, 0.0163, 0.804], ["O", 0.3606, 0.2392, 0.8015], ["O", 0.0809, 0.7009, 0.8481], ["O", 0.0005, 0.4747, 0.8939], ["O", 0.3827, 0.3693, 0.9922], ["Hf", 0.6152, 0.1271, 0.5359], ["O", 0.2743, 0.7047, 0.9237], ["O", 0.7556, 0.8632, 0.8491], ["O", 0.9323, 0.7877, 0.7149], ["O", 0.9641, 0.2137, 0.7638], ["O", 0.4808, 0.2626, 0.8636], ["O", 0.1274, 0.1344, 0.4565], ["Hf", 0.5177, 0.9873, 0.7301], ["O", 0.1553, 0.7849, 0.773], ["Hf", 0.7062, 0.4371, 0.6954], ["Hf", 0.7739, 0.192, 0.7721], ["O", 0.4871, 0.4739, 0.4929], ["O", 0.8048, 0.9438, 0.6427], ["O", 0.3775, 0.8862, 0.9802], ["O", 0.7131, 0.072, 0.7255], ["O", 0.4002, 0.839, 0.718], ["O", 0.5553, 0.6966, 0.7941], ["O", 0.0473, 0.5228, 0.6144], ["O", 0.4662, 0.6575, 0.6637], ["Hf", 0.3646, 0.3835, 0.5298], ["O", 0.2944, 0.2916, 0.4824], ["O", 0.4832, 0.2598, 0.5559], ["O", 0.2451, 0.5336, 0.8452], ["O", 0.1486, 0.0581, 0.7125], ["O", 0.7935, 0.1057, 0.8331], ["O", 0.7559, 0.9926, 0.9426], ["Hf", 0.8448, 0.9817, 0.886], ["O", 0.966, 0.5711, 0.5019], ["O", 0.0239, 0.9519, 0.884], ["O", 0.0419, 0.676, 0.9554], ["O", 0.8743, 0.372, 0.9859], ["O", 0.9023, 0.1648, 0.8944], ["O", 0.6431, 0.4533, 0.6317], ["B", 0.4377, 0.3145, 0.8261], ["Hf", 0.9562, 0.3489, 0.6287], ["Hf", 0.8883, 0.4853, 0.8487], ["O", 0.5442, 0.4776, 0.7274], ["Hf", 0.7783, 0.8358, 0.5853], ["O", 0.7018, 0.6215, 0.7031], ["Hf", 0.9961, 0.3895, 0.7386], ["Hf", 0.2459, 0.4496, 0.6248], ["O", 0.6509, 0.7728, 0.6292], ["Hf", 0.7695, 0.7855, 0.6836], ["Hf", 0.155, 0.8786, 0.8364]]}, "definitions": "The barrier for holes is the channel's valence edge less the insulator's, and that for electrons is the insulator's conduction edge less the channel's. By our own rule, the glass's valence edge passes over one filled level for every 20 anions, which in oxides usually puts it 0.2 to 0.7 eV under the highest, and with nitrogen can put it further. Its conduction edge passes over up to as many empty levels that are spread over fewer than ten atoms.", "run_times": ["r²SCAN and HSE06 on the channel's crystal in our DFT code (8 atoms): 26 s on 16 vCPUs (Intel Xeon).", "melt, quench and vibrations of the glass with PET-MAD, 6 runs (103 atoms): 1,745 to 2,161 s each on 4 vCPUs (AMD EPYC).", "r²SCAN relaxation of the glass in our DFT code, 6 runs (103 atoms): 133 to 695 s each on 16 vCPUs (AMD EPYC, Intel Xeon).", "levels of the glass in our DFT code, once with HSE06 and twice with dielectric-dependent PBE0, 6 runs (103 atoms): 471 to 980 s each on 16 vCPUs (AMD EPYC).", "melt and quench of the insulator on the channel with PET-MAD, 10 runs (216 atoms): 718 to 1,140 s each on 16 vCPUs (Intel Xeon).", "r²SCAN relaxation of the stack in our DFT code, 10 runs (216 atoms): 165 to 324 s each on 16 vCPUs (AMD EPYC, Intel Xeon)."]}